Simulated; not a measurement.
{"property": "core-level binding energies and their shifts (XPS)", "surface": "Si(100)-(2×1), with one H on each dimer atom", "species": "InCl3 (indium trichloride), adsorbed whole. Its In is bonded to 1 H of the surface.", "structure_from": "r²SCAN+rVV10 in our DFT code relaxed it, after a search with a learned potential. It's the lowest structure found in which the adsorbate stays whole, but the search also met a lower product of a reaction. In that functional it lies at -0.72 eV from the clean slab and the free adsorbate.", "series": ["Core levels after adsorption of the compounds MCl3 on Si(100)-(2×1), with one H on each dimer atom, changing the central atom M", "Core levels after adsorption of InCl3 on the metals, nitrides and oxides that meet in selective deposition, changing the surface", "Core levels after adsorption of InCl3 on Si(100), changing how the surface is ended"], "slab": "The slab was cut from the bulk crystal, with 7 atomic layers and an H-capped back. The lowest 2 layers and their H are held. Here its cell has 56 Si, 24 H, In and 3 Cl in all, on 1.18 nm², which makes 0.85 of the added species per nm². This is the flat monohydride, whereas a wafer that was last cleaned in HF is rougher and richer in H.", "definition": "A binding energy is the energy that takes one electron out of that atom's core shell, with the other electrons relaxed and the nuclei held, as in the main line of an X-ray photoelectron spectrum (XPS). It counts from the clean face's vacuum level, with the substrate's own lines held where they are on the clean face, as spectra are aligned in practice. A measured spectrum counts from the sample's Fermi level, and so lies several eV lower, so it's the distances between the lines here, the substrate's included, that compare with one. A shift is this line less the other, so that a positive one is a higher binding energy. Its initial-state part is the change in the depth of the shell's Kohn–Sham level without a hole, and its final-state part is the rest, which is negative where the hole is better screened. Satellites, multiplets and vibrations are left out.", "method": "Plane-wave PAW DFT in VASP 6.6.1, in r²SCAN, HSE06 and PBEsol, all on that one structure, with a cutoff of 450 eV, real-space projectors, Gaussian smearing of 0.05 eV, a shifted 2×2 mesh, and the Coulomb kernel cut off across the vacuum. The PAW files are Si_GW, H, In_d and Cl_GW. Each energy is the difference of two self-consistent total energies, with and without the hole (ΔSCF). The hole is spherical and has no spin, and the rest of the core is frozen. The runs have no spin. The electron leaves the slab. Our own classical correction turns the thin slab, with a hole in every cell, into a thick solid with one hole. It treats the hole as a charge in a layered dielectric (after Komsa and Pasquarello, Phys. Rev. Lett. 110, 095505, 2013), whose permittivity is the slab's own answer to a field in r²SCAN. With a hole the bands' fillings are held, with few or no empty bands, so VASP's warnings of too few bands and of their order are expected. The energy is minimised until a step gains under 3 meV, or for at most 16 steps (twice, if those still gain over 30), in PBEsol from the ground state's orbitals, and then in each other functional from the last one's. That aims at the state which grows out of the ground state, though where the hole pulls an empty level down, electrons can drift into it. HSE06 took one point of that mesh, plus r²SCAN's change from there to the whole mesh. Charges are Bader's, from critic2, and count the hole's own. They're only a rough guide to a shift, since a hole makes its atom's basin swell, and the border between two atoms of one element moves easily. So a species' gain of Bader electrons overstates what the hole draws from the slab, most of all where its atom is bonded to the surface. A bond here is a distance within about 0.4 Å of the sum of two covalent radii.", "scale": "The calculation gives only differences, so each functional is made to match one measured line of each element, which no shift depends on: In 3d5/2 at 443.9 eV from the Fermi level in indium (as given by the X-Ray Data Booklet), with HSE06 made to match r²SCAN on InMe3 gas instead; Cl 2p3/2 at 207.39 eV in HCl gas (as given by Beach, 1985); Si 2p3/2 at 107.1 eV in SiH4 gas (our estimate from the 107.3 eV that Ozaki et al., 2016 give for Si 2p, which we take for the doublet's centre). ", "known_errors": "Our lab check was on bare and ended faces of Si, Ge, diamond and SiC, small organic molecules on Si and Ge, and bare III–V faces. r²SCAN missed 31 measured shifts between two lines of one element in one sample by 0.12 eV on average, or 25% of their mean size (HSE06 by 0.12 eV and PBEsol by 0.14 eV), and by 0.6 at most, and had the right sign in 24 of the 25 of 0.2 eV or more. It missed 6 distances between lines of unlike elements by 0.17 eV on average, or 0.06% (HSE06 by 0.16 eV and PBEsol by 0.24 eV), and by 0.3 at most. In a change of those from one species or surface to another it missed by 0.23 eV, or 25% of the changes' mean size. That met our own marks. It had no case like this one, with such a species on this sort of substrate, so these values' errors may be larger. The scale of In is set in a metallic crystal, and carries over to other materials less well. On such scales r²SCAN's binding energies of gases were off from measurements by -0.1 to +0.1 eV for Sn, -1.2 to -0.3 eV for Ti, -1.1 to -0.3 eV for Cr, +0.3 to +0.4 eV for Fe and +0.2 to +0.9 eV for Co (at most 0.3%), and no other element was tested. A distance between such a line and another element's has that error too, and shifts between like compounds should be surer. On the molecules by which we chose the PAW files, r²SCAN's shifts differed on average from those of all-electron PySCF, whose whole core relaxes, by 0.04 eV for In (2%; 3 molecules; 0.08 eV in the final-state part alone), 0.09 eV for Cl (3%; 7 molecules; 0.03 eV in the final-state part alone) and 0.18 eV for Si (7%; 6 molecules; 0.11 eV in the final-state part alone). In tests on a few insulators and semiconductors, a line moved by 0.03 eV on average and 0.16 at most with the holes twice as far apart, at the same coverage (21 holes, in PBEsol); by 0.03 eV on average and 0.10 at most with a thicker slab (9 holes, in PBEsol); by 0.01 eV on average and 0.08 at most with a finer k-mesh (15 holes, in PBEsol); by 0.03 eV on average and 0.13 at most with a cutoff of 600 eV and exact projectors (9 holes, in r²SCAN). No shift of a surface species from a free molecule was checked against measurements, and such a one also has the error of the face's vacuum level. The lines are for this coverage, and include the field of the species in the other cells. In three PBEsol tests outside metals, a quarter of the coverage moved a line by 0.14 to 0.37 eV, or 14 to 27% of the species' change to the vacuum level. A line also depends on its structure: bonds 0.02 Å shorter moved one molecule's Hf 4f by 0.22 eV.", "substrate": {"about": "Its own lines are of a hole on one atom near the clean slab's middle, which is only 4 Å under its outermost atoms, moved by their initial-state shifts to the mean of that element's atoms there.", "binding_energy_eV": {"Si 2p3/2": {"r²SCAN": 103.85, "HSE06": 103.91, "PBEsol": 103.99}}, "standard_deviation_of_those_atoms'_levels_in_r²SCAN_eV": {"Si": 0.17}, "electronic_permittivity_in_the_slab's_middle_in_r²SCAN": 11.3, "change_of_the_vacuum_level_from_the_clean_face's_in_r²SCAN_eV": 0.66}, "lines": [{"line": "In 3d5/2", "atom": "In1", "which_is": "In in InCl3, bonded to H and 3 Cl", "atoms_like_it_with_itself": 1, "bond_lengths_ang": {"H": [2.0], "Cl": [2.31, 2.33, 2.33]}, "height_over_the_clean_face's_outermost_heavy_atom_ang": 2.8, "doubt": "Its energy was slow to settle, probably as electrons drifted into a level that the hole pulls down. So every functional's value may include some or all of that transfer, and a measured line may be split, or lie higher. ", "binding_energy_eV": {"r²SCAN": 450.54, "HSE06": 450.61, "PBEsol": 450.33}, "shifts": [{"from": "free InCl3's In bonded to 3 Cl", "eV": {"r²SCAN": -2.76, "HSE06": -2.72, "PBEsol": -2.82}, "initial-state_part_in_r²SCAN_eV": -0.92, "final-state_part_in_r²SCAN_eV": -1.84}], "in_r²SCAN": {"bader_charge_without_and_with_the_hole_e": [1.57, 1.88], "species'_gain_of_bader_electrons_with_the_hole": 0.28, "correction_for_the_hole's_images_already_included_eV": 2.93}}, {"line": "Cl 2p3/2", "atom": "Cl2", "which_is": "Cl in InCl3, bonded to In", "atoms_like_it_with_itself": 3, "bond_lengths_ang": {"In": [2.33]}, "height_over_the_clean_face's_outermost_heavy_atom_ang": 2.3, "binding_energy_eV": {"r²SCAN": 203.56, "HSE06": 203.55, "PBEsol": 203.55}, "shifts": [{"from": "free InCl3's Cl bonded to In", "eV": {"r²SCAN": -2.37, "HSE06": -2.37, "PBEsol": -2.41}, "initial-state_part_in_r²SCAN_eV": -0.77, "final-state_part_in_r²SCAN_eV": -1.6}], "in_r²SCAN": {"bader_charge_without_and_with_the_hole_e": [-0.58, 0.08], "species'_gain_of_bader_electrons_with_the_hole": 0.15, "range_of_the_like_atoms'_initial-state_shifts_from_this_one_eV": [-0.13, 0.0], "correction_for_the_hole's_images_already_included_eV": 2.93}}], "agreement_of_the_functionals": {"shifts_whose_sign_they_agree_on": 2, "shifts_whose_sign_they_disagree_on": 0, "their_mean_span": "0.07 eV, or 3% of the shifts' mean size"}, "structure": {"about": "In Å, with z along the outward normal. The atoms with lines are numbered, and the rest of the species and the slab's nearest atoms follow.", "cell_ang": [[10.872, 0.0, 0.0], [0.0, 10.872, 0.0], [0.0, 0.0, 24.0]], "atoms": ["In1 0.00 0.00 0.00", "Cl2 -0.64 -2.16 -0.59", "H -0.95 0.96 -1.48", "Cl 2.17 0.64 -0.57", "Cl -1.07 1.06 1.76", "Si -1.23 1.23 -2.97", "H -0.56 -4.95 -1.44", "H 4.95 0.56 -1.44", "H 2.26 -2.25 -1.42", "H 1.93 3.55 -1.44", "H -3.55 -1.93 -1.44", "Si -2.92 2.92 -2.88", "H -3.24 3.24 -1.46", "Si 0.65 2.12 -4.06", "Si -2.11 -0.65 -4.06"]}, "run_times": ["the ground state of a slab in VASP, in PBEsol and then r²SCAN, with its answer to a field (84 atoms): 573 s on 16 vCPUs (AMD EPYC).", "the ground state of a slab in VASP, in PBEsol and then r²SCAN and then HSE06 (84 atoms): 774 s on 16 vCPUs (AMD EPYC).", "a core hole of a slab in VASP, in PBEsol and then r²SCAN, 2 runs (84 atoms): 287 to 306 s each on 16 vCPUs (AMD EPYC, Intel Xeon).", "a core hole of a slab in VASP, in PBEsol and then r²SCAN and then HSE06, 2 runs (84 atoms): 689 to 703 s each on 16 vCPUs (AMD EPYC)."]}